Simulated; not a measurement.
{"formula": "TaMn2", "space_group": "P6_3/mmc", "property": "core-level shift in X-ray photoemission", "of": {"line": "Ta 4f", "reference": "tantalum, in space group 229"}, "method": {"name": "r²SCAN without spin–orbit coupling, with a core electron lifted to the Fermi level on one atom in a supercell of 48 atoms, and the valence electrons relaxed (ΔSCF). Our own script subtracts the reference crystal's result", "program": "VASP 6.6.1", "known_error": "Our only tests on magnets were ten lines of Fe, Co, Ni, NiO, Co₃Sn₂S₂, CuBi₂O₄ and VN (to which r²SCAN gives moments), of which divalent Cu's lay 1.5 eV below the measured one, and the others from 0.7 below to 0.4 above, while in ionic oxides without moments most lines were about 1 eV too high."}, "notes": ["A positive shift is a higher binding energy than the reference's. The initial-state part is from the level's depth in the ground state, and the screening part is positive where the hole is screened less well than in the reference. Satellites, vibrations and surfaces are left out.", "The level's depth is from the crystal's own cell, and the screening part from two runs of the supercell with the same settings, with the hole and without. There the hole's atom is a species of its own, and the others may have softer PAW files.", "The reference was calculated at its measured structure.", "The remaining notes are on the crystal's structure and ground state.", "A non-collinear magnetic order, of which none was calculated, may be lower.", "r²SCAN can give a metal moments that are too large, or that the real one lacks, and can choose the wrong order."], "caution": "The crystal's structure or ground state is in some doubt; see the notes after the results.", "structure": {"cell": {"a": 4.972, "c": 7.988}, "sites": [["Ta", "4f", "1/3", "2/3", 0.0683], ["Mn", "2a", 0, 0, 0], ["Mn", "6h", 0.8284, 0.6568, 0.25]], "relaxed_in": "r²SCAN", "starting_structure": "a calculated one from the Materials Project"}, "values": {"binding_energy_from_the_fermi_level_eV": 22.38, "binding_energy_shift_eV": 0.78, "initial_state_part_eV": 0.81, "screening_part_eV": -0.03, "counted_from": "the Fermi level", "reference_counted_from": "the Fermi level"}, "ground_state": {"method": "r²SCAN", "program": "our DFT code", "energy_above_hull_meV_per_atom": 0, "magnetic_order": "antiferromagnetic"}, "notes_on_the_results": {"notes": ["The spins were started in the crystal's antiferromagnetic order. The reference, tantalum, is calculated with no moments allowed, so any shift includes what the moments themselves do.", "The remaining notes are on the crystal's structure and ground state.", "In its magnetic order, a distortion strains the crystal by up to 1.1% and shifts atoms by up to 0.06 Å, which is averaged out in the structure that is given."]}, "run_times": {"this_property": ["VASP, r²SCAN ground state with its core levels, 2 runs: 19 s (1 atom, 23×23×23 k-mesh) and 59 min (24 atoms, 240 k-points, spin-polarised) on 16 vCPUs (AMD EPYC).", "VASP, r²SCAN ΔSCF core-level binding energy from a ground state and a core-hole run, 2 runs: 5.0 min (27 atoms, 4×4×4 k-mesh) and 51 min (48 atoms, 32 k-points, spin-polarised) on 16 vCPUs.", "Together these used 31 vCPU-hours.", "Its runs, timed or not, include those on its reference."]}}